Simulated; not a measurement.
{"material": "amorphous SiO₂/largely crystalline HfO₂ with an oxide layer of 75% Sr and 25% Sc", "family": "dipole layers between amorphous silica and largely crystalline hafnia", "design": {"dopant": "Sc", "codopant": "Sr", "share": 75}, "added_cations_1e14_per_cm2": {"Sc": 1.81, "Sr": 5.44}, "method": "Learned potentials made this structure. NEP89 quenched the two films, and PET-MAD relaxed them, and then, with every mass set to 25 u, melted the middle of the stack at 5000 K, held it at 3200 K for 4.5 ps, cooled it to 1400 K in 9 ps and then to 100 K, and relaxed it. r²SCAN at 500 eV (PAW, Γ point, dipole correction) then relaxed it for up to 12 steps, towards 0.12 eV/Å. Atoms tagged 0 stayed where the potentials put them, and those tagged 2 moved as one body. The undoped stacks' and crystalline oxides' values were calculated beforehand in the DFT code, with the same PAW files. A threshold shift is the vacuum step of a blank, which is the same stack with a layer of HfO₂, less this stack's.", "check_against_measurements": "This method missed its check: for six elements, differences between mean shifts were 0.32 V off, where 0.25 was allowed and predicting no change gives 0.44. That supports a large change's direction, and not its size. The other quantities are unchecked. Measured with Sc alone, in other stacks: −0.05 V for a whole film of its oxide, with fixed charge taken out (Adachi et al., ECS Transactions 11(4), 157, 2007). Measured with Sr alone, in other stacks: the most negative of five caps of unknown dose (Kirsch et al., Applied Physics Letters, 2008), whose shifts were 0.25 to 0.6 V in size (Sivasubramani et al., VLSI Symposium 2007).", "limits": "There is no silicon channel, gate metal or fixed charge, and the layer was put at the interface by hand. The potentials have no explicit long-range electrostatics. PET-MAD's energies favour large dipoles more than r²SCAN's do, so it probably exaggerates differences between layers. The slab's free faces can set its gap. The melt's height is fixed by an assumed volume for each oxide, which the added thickness mostly repeats.", "note": "This is one small glass. Its step scatters from glass to glass by 0.6 to 1.2 V, depending on the layer, so only the mean of many is a prediction. A state's shares are as the DFT code divides it among the atoms, and another division would give other shares.", "zero_of_the_shifts": "The blank only adds HfO₂ to HfO₂, which should shift nothing, yet its vacuum step lies 0.26 ± 0.05 V from that of the stack with no layer, for an unknown cause. So the zero of these shifts is unsure by about that much, and those from the blank were mostly more negative than the measured ones.", "threshold_shift_of_all_cells_V": {"mean": -0.955, "standard_error": 0.077, "cells": 127, "mean_from_the_stack_with_no_layer": -0.691}, "r2SCAN": {"vacuum_step_hafnia_less_silica_eV": -1.076, "slab_gap_eV": 3.371, "highest_filled_state_shares": {"O": 0.94, "Si": 0.05, "Hf": 0.0, "Sc": 0.0, "Sr": 0.01}, "lowest_empty_state_shares": {"O": 0.38, "Si": 0.0, "Hf": 0.61, "Sc": 0.01, "Sr": 0.0}, "threshold_shift_V": -0.568, "largest_force_left_eV_per_angstrom": 0.119, "dopants": {"Sc": {"effective_coordination_number": 5.81, "oxygen_bond_angstrom": 2.096, "share_of_its_oxygens_on_Si": 0.1, "share_of_its_oxygens_on_Hf": 1.0}, "Sr": {"effective_coordination_number": 4.6, "oxygen_bond_angstrom": 2.487, "share_of_its_oxygens_on_Si": 0.7, "share_of_its_oxygens_on_Hf": 0.4}}, "Si_O_Si_bridges": 40, "oxygens_on_one_Si": 16, "O_O_bonds": 0}, "structure_from_the_learned_potentials": {"cell_angstrom": [10.5, 10.5, 29.0], "elements": "O Si Si O O Si Si O O Si O O Si O O O O O Si O O O O O O O O O Si O O Si O O O Si Si O O O Si O O O Si O O Si O O Si Si Si O Si O O O O Si O O Si Si Si O Si Si O O O O O O Hf O Hf Hf O O O O Hf Hf O Hf O O O O O O Hf Hf O O Hf Hf O O Hf O O Hf Hf O O O O Hf Hf O O Hf O O Hf O O O O O Hf O O Hf O Hf O Hf O O O O Hf O O O Hf O O O O Hf O Sc O O Sr Sr O Sc Sr O O O O Sr Sr Sr O", "tags": "01110100000101101000111101010101000000001111011110100011100101011101100111221122212122111222121122112212222111121121112212121211122222121122112111111111111111111", "positions_angstrom": [[0.079, 10.281, 7.641], [2.891, 2.239, 15.56], [7.606, 5.457, 11.087], [0.907, 3.506, 9.74], [1.404, 2.57, 7.438], [7.246, 3.437, 9.044], [5.028, 10.358, 7.006], [2.867, 2.865, 5.327], [10.083, 4.404, 7.661], [9.795, 4.608, 6.05], [2.537, 8.238, 8.41], [8.056, 1.467, 11.639], [1.362, 2.436, 5.816], [6.268, 8.458, 12.844], [6.057, 0.141, 10.874], [9.0, 10.304, 5.482], [7.303, 4.994, 9.519], [5.268, 10.115, 8.585], [1.043, 3.939, 8.237], [8.203, 4.44, 5.698], [0.559, 8.916, 10.096], [8.134, 7.034, 11.307], [10.407, 2.507, 11.832], [2.496, 6.733, 16.627], [4.459, 1.349, 6.702], [1.046, 7.583, 12.332], [0.972, 0.906, 5.426], [0.116, 9.948, 12.786], [0.024, 10.211, 6.004], [1.001, 4.838, 12.007], [4.045, 9.175, 6.473], [6.467, 1.66, 11.319], [6.815, 3.069, 7.482], [0.403, 8.743, 5.483], [2.076, 5.134, 7.843], [9.358, 0.05, 8.694], [3.682, 5.298, 8.065], [0.218, 3.483, 5.289], [10.279, 6.094, 5.6], [7.656, 1.917, 5.363], [6.537, 7.534, 11.595], [8.299, 4.396, 12.008], [6.098, 5.942, 11.699], [2.564, 2.581, 11.388], [0.621, 7.326, 6.223], [3.998, 5.231, 9.594], [5.555, 2.096, 12.509], [6.464, 9.634, 9.665], [8.106, 9.6, 9.347], [2.228, 7.192, 6.012], [10.013, 10.461, 17.213], [4.264, 2.882, 6.174], [7.805, 0.562, 6.228], [8.265, 0.832, 7.773], [9.281, 2.046, 10.78], [8.698, 2.881, 9.521], [6.185, 2.639, 10.012], [6.435, 10.212, 6.223], [4.238, 3.925, 7.431], [1.749, 6.25, 11.631], [4.31, 6.599, 7.311], [1.389, 6.469, 10.05], [3.308, 7.849, 7.021], [1.198, 3.376, 11.347], [1.138, 7.735, 9.104], [10.067, 0.854, 9.905], [7.058, 3.302, 5.911], [1.06, 9.121, 11.728], [6.04, 8.173, 10.17], [5.545, 3.432, 5.294], [0.199, 7.421, 7.807], [2.604, 3.689, 16.291], [4.642, 5.452, 18.056], [0.961, 9.923, 17.803], [4.172, 3.762, 22.185], [0.29, 3.764, 23.659], [3.206, 6.996, 18.426], [1.143, 0.262, 14.396], [5.588, 5.516, 21.702], [3.058, 5.511, 21.897], [2.732, 0.26, 23.708], [1.606, 7.498, 19.581], [6.836, 2.01, 23.285], [1.075, 5.183, 16.46], [8.309, 5.512, 21.897], [6.837, 9.01, 23.286], [2.006, 5.125, 18.669], [1.613, 0.123, 20.005], [7.26, 2.58, 16.575], [7.981, 7.26, 23.709], [5.541, 3.764, 23.657], [5.585, 2.014, 21.7], [0.35, 5.766, 19.592], [1.587, 9.009, 23.287], [7.708, 5.347, 18.082], [9.708, 1.472, 17.856], [1.587, 5.51, 23.288], [4.173, 7.262, 22.186], [9.549, 7.321, 20.059], [6.75, 7.585, 18.815], [1.586, 2.011, 23.285], [0.291, 0.264, 23.659], [4.456, 1.93, 15.28], [9.424, 3.761, 22.185], [9.423, 7.263, 22.186], [0.29, 7.266, 23.661], [0.336, 2.015, 21.702], [9.826, 4.074, 16.455], [6.357, 10.347, 15.229], [8.415, 7.231, 17.587], [6.037, 5.359, 19.436], [3.059, 9.01, 21.897], [10.276, 6.329, 17.739], [8.484, 3.453, 17.803], [7.982, 0.26, 23.708], [2.014, 2.323, 18.844], [5.513, 9.077, 19.432], [9.937, 3.765, 19.717], [2.731, 7.258, 23.71], [3.058, 2.013, 21.896], [4.522, 7.206, 20.066], [8.308, 9.012, 21.897], [2.847, 0.417, 18.415], [2.733, 3.76, 23.711], [4.418, 1.891, 17.965], [9.422, 0.262, 22.184], [4.342, 0.271, 20.087], [5.916, 1.166, 16.528], [9.565, 0.219, 20.141], [4.172, 0.262, 22.184], [5.54, 0.266, 23.658], [0.338, 5.516, 21.703], [8.309, 2.013, 21.895], [5.54, 7.265, 23.661], [0.22, 9.069, 19.607], [0.337, 9.015, 21.701], [3.876, 8.998, 18.177], [9.989, 10.466, 15.604], [6.837, 5.51, 23.287], [5.587, 9.014, 21.702], [4.515, 3.767, 20.047], [2.29, 0.998, 16.449], [7.983, 3.76, 23.71], [0.311, 1.805, 19.654], [9.17, 9.209, 17.891], [3.435, 3.703, 18.31], [6.34, 0.195, 18.42], [1.993, 2.052, 14.202], [2.761, 7.239, 14.343], [8.146, 9.168, 14.252], [2.578, 9.567, 14.431], [5.661, 1.925, 19.637], [9.096, 5.144, 14.179], [2.467, 9.869, 11.567], [8.245, 7.208, 15.69], [3.2, 6.179, 12.242], [0.789, 5.822, 14.718], [4.636, 10.495, 13.34], [2.349, 0.801, 9.716], [4.44, 4.184, 11.601], [6.99, 3.418, 19.368]]}, "structure_after_r2SCAN": {"cell_angstrom": [10.5, 10.5, 29.0], "elements": "O Si Si O O Si Si O O Si O O Si O O O O O Si O O O O O O O O O Si O O Si O O O Si Si O O O Si O O O Si O O Si O O Si Si Si O Si O O O O Si O O Si Si Si O Si Si O O O O O O Hf O Hf Hf O O O O Hf Hf O Hf O O O O O O Hf Hf O O Hf Hf O O Hf O O Hf Hf O O O O Hf Hf O O Hf O O Hf O O O O O Hf O O Hf O Hf O Hf O O O O Hf O O O Hf O O O O Hf O Sc O O Sr Sr O Sc Sr O O O O Sr Sr Sr O", "tags": "01110100000101101000111101010101000000001111011110100011100101011101100111221122212122111222121122112212222111121121112212121211122222121122112111111111111111111", "positions_angstrom": [[0.079, 10.281, 7.641], [2.924, 2.012, 15.571], [7.638, 5.427, 11.043], [0.917, 3.486, 9.734], [1.404, 2.57, 7.438], [7.261, 3.408, 9.036], [5.028, 10.358, 7.006], [2.867, 2.865, 5.327], [10.083, 4.404, 7.661], [9.795, 4.608, 6.05], [2.537, 8.238, 8.41], [8.067, 1.457, 11.635], [1.362, 2.436, 5.816], [6.349, 8.422, 12.783], [6.077, 0.112, 10.868], [9.0, 10.304, 5.482], [7.32, 4.967, 9.483], [5.268, 10.115, 8.585], [1.043, 3.939, 8.237], [8.203, 4.44, 5.698], [0.565, 8.884, 10.111], [8.166, 7.0, 11.202], [10.42, 2.493, 11.832], [2.489, 6.478, 16.656], [4.459, 1.349, 6.702], [1.085, 7.534, 12.335], [0.972, 0.906, 5.426], [0.125, 9.871, 12.793], [0.024, 10.211, 6.004], [0.99, 4.825, 11.982], [4.045, 9.175, 6.473], [6.478, 1.629, 11.323], [6.815, 3.069, 7.482], [0.403, 8.743, 5.483], [2.076, 5.134, 7.843], [9.358, 0.05, 8.694], [3.682, 5.298, 8.065], [0.218, 3.483, 5.289], [10.279, 6.094, 5.6], [7.656, 1.917, 5.363], [6.581, 7.501, 11.525], [8.325, 4.353, 11.95], [6.14, 5.914, 11.667], [2.58, 2.58, 11.385], [0.621, 7.326, 6.223], [4.002, 5.232, 9.591], [5.556, 2.047, 12.511], [6.469, 9.619, 9.647], [8.11, 9.59, 9.335], [2.228, 7.192, 6.012], [10.03, 10.185, 17.223], [4.264, 2.882, 6.174], [7.805, 0.562, 6.228], [8.265, 0.832, 7.773], [9.292, 2.034, 10.779], [8.716, 2.852, 9.504], [6.208, 2.608, 10.01], [6.435, 10.212, 6.223], [4.238, 3.925, 7.431], [1.778, 6.214, 11.615], [4.31, 6.599, 7.311], [1.426, 6.454, 10.04], [3.308, 7.849, 7.021], [1.209, 3.363, 11.341], [1.144, 7.722, 9.104], [10.073, 0.836, 9.912], [7.058, 3.302, 5.911], [1.081, 9.072, 11.733], [6.044, 8.149, 10.123], [5.545, 3.432, 5.294], [0.199, 7.421, 7.807], [2.625, 3.449, 16.314], [4.654, 5.174, 18.064], [0.98, 9.651, 17.807], [4.179, 3.473, 22.196], [0.297, 3.476, 23.67], [3.209, 6.713, 18.446], [1.178, 0.087, 14.429], [5.594, 5.228, 21.713], [3.065, 5.223, 21.908], [2.739, -0.028, 23.719], [1.609, 7.211, 19.597], [6.842, 1.722, 23.296], [1.078, 4.927, 16.466], [8.316, 5.224, 21.908], [6.843, 8.722, 23.296], [2.007, 4.844, 18.689], [1.626, -0.164, 20.009], [7.299, 2.296, 16.606], [7.988, 6.972, 23.72], [5.548, 3.476, 23.668], [5.592, 1.726, 21.711], [0.349, 5.487, 19.598], [1.594, 8.721, 23.298], [7.719, 5.08, 18.108], [9.729, 1.189, 17.873], [1.593, 5.222, 23.299], [4.18, 6.973, 22.197], [9.551, 7.04, 20.069], [6.748, 7.319, 18.812], [1.593, 1.722, 23.296], [0.298, -0.024, 23.67], [4.488, 1.701, 15.302], [9.43, 3.473, 22.196], [9.43, 6.975, 22.196], [0.297, 6.978, 23.672], [0.343, 1.727, 21.713], [9.84, 3.807, 16.482], [6.364, 10.096, 15.252], [8.413, 6.957, 17.59], [6.038, 5.103, 19.442], [3.066, 8.722, 21.908], [10.282, 6.064, 17.747], [8.506, 3.186, 17.842], [7.989, -0.028, 23.719], [2.026, 2.036, 18.861], [5.514, 8.808, 19.447], [9.935, 3.476, 19.72], [2.738, 6.97, 23.721], [3.065, 1.725, 21.907], [4.54, 6.918, 20.075], [8.315, 8.724, 21.908], [2.856, 0.138, 18.417], [2.739, 3.472, 23.722], [4.422, 1.61, 17.972], [9.429, -0.026, 22.195], [4.347, -0.008, 20.096], [5.935, 0.909, 16.556], [9.579, -0.075, 20.151], [4.178, -0.026, 22.195], [5.547, -0.023, 23.669], [0.344, 5.228, 21.714], [8.315, 1.724, 21.906], [5.547, 6.976, 23.672], [0.23, 8.781, 19.618], [0.344, 8.726, 21.712], [3.884, 8.717, 18.191], [10.017, 10.209, 15.614], [6.844, 5.222, 23.298], [5.594, 8.726, 21.713], [4.514, 3.483, 20.06], [2.304, 0.759, 16.437], [7.989, 3.472, 23.721], [0.324, 1.514, 19.667], [9.19, 8.924, 17.883], [3.434, 3.422, 18.331], [6.349, -0.076, 18.442], [2.029, 1.871, 14.207], [2.739, 7.063, 14.394], [8.179, 8.938, 14.281], [2.606, 9.388, 14.397], [5.665, 1.658, 19.655], [9.076, 4.855, 14.215], [2.478, 9.835, 11.566], [8.225, 6.926, 15.697], [3.214, 6.099, 12.261], [0.76, 5.59, 14.741], [4.676, 10.372, 13.32], [2.349, 0.79, 9.742], [4.476, 4.146, 11.57], [6.989, 3.148, 19.378]]}, "run_times": ["melt and quench of 2 cells with the learned potential PET-MAD, 64 runs (161 atoms): 1,983 to 5,101 s each on 4 vCPUs (AMD EPYC, Intel Xeon).", "r²SCAN relaxation, 127 runs (161 atoms): 94 to 748 s each on 16 vCPUs (AMD EPYC, Intel Xeon).", "HSE06 single point, 4 runs (161 atoms): 388 to 964 s each on 16 vCPUs (AMD EPYC, Intel Xeon)."]}